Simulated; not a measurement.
{"film": "amorphous InGaZnO₄ of low density (5.24 g/cm³)", "defect": "a proton", "series": "Protons in whole cells of amorphous In–Ga–Zn oxides, from film to film", "method": "Plane-wave PAW DFT in our DFT code, at the one k-point (¼, ¼, ¼) and at the film's own fixed lattice. r²SCAN found the structures, with the middle of a smooth cutoff at 330 eV in the searches and then at 540 eV. HSE06, DD-PBE0 and HISS are single points at those structures, at 510 eV. DD-PBE0 has 1/ε∞ = 0.307 of exact exchange, by the film's calculated ε∞, and HISS is a double range-separated hybrid. An even number of electrons was relaxed without spin, and then tested for a lower magnetic state in r²SCAN, but not in the hybrids. \"HSE06, relaxed\" has each structure converged again in HSE06. The search alone was at the k-point (½, ½, ½). A site is named by the metals about its O in the perfect film. The proton was relaxed from three starts on every O, and from more on the lower ones, with no anneal of the film. The hydride was relaxed in holes throughout the cell, and again about the lowest. A minimum or a hop wasn't kept if its atoms that move over 0.5 Å are 20 or more, and form a chain across the cell, and so join their own images. A glass can relax for good when it's disturbed. So at low or limiting minima the defect was undone and the film relaxed, and any gain of over 0.05 eV was added back there, and at each minimum that is nearer to that film than to the first. That test can miss a gain, so a low site may still owe some of its depth to one. It can also find a gain that a form hadn't taken, which puts that form too high. At −1, H was also searched throughout the cell as a hydroxyl beside two electrons that metals trap, mostly by drawing two metals together as the O between them made way. That search was at (¼, ¼, ¼), and passed over any form whose undoing left the glass itself lower. Each such form has its own correction for images. It had no hops, so how fast it arises is unknown. The table's energies are r²SCAN single points at 540 eV on the search's structures. An O's lowest minimum may also be one that the search for hops came upon, and the low sites were searched hardest. The cell's lowest were relaxed again at 540 eV. A linear fit of ours, of the hybrids' energies to interatomic distances, then picked any further minima of charge +1 that a hybrid might put under the lowest, and up to three of those were converged too. One was passed over if it lay in another relaxed film, or if its own or a neighbour's undoing showed a gain in r²SCAN, or by that fit one of over half its depth in a hybrid. No value is the fit's. A formation energy has the Fermi level at the same method's conduction edge, with the atoms at rest, counts O from ½O₂ and H from ½H₂, and has Kumagai and Oba's correction for a charge's images, as the mean over the cell's converged structures at that charge. The level is the Fermi level at which the lowest forms that were found at the two charges tie, wherever they lie in the cell. It's counted from that edge, so one in the gap is negative. Lengths, charges and harmonic wavenumbers are r²SCAN's. In, Ga and Zn count as bonded to O within 2.65, 2.35 and 2.5 Å, and to H within 2.45, 2.2 and 2.25. A bond to O is broken or made if it passes that by 0.15 Å on both sides.", "film's_making": "The film is modelled by 8 cubic, periodic and stoichiometric cells of 168 atoms, with no surface and no hydrogen of their own. A learned potential cooled each from a melt, at 10 K/ps from 1,900 to 700 K, in a swollen box that it then released, which left it less dense, with wider voids. r²SCAN relaxed the cells to zero pressure, though a cube keeps a shear stress of about 1 GPa, and aged them: it put a vacancy (neutral, and +2) or a proton at each O, or a hydride beside each metal atom, relaxed, undid that and relaxed again, and kept any form that was over 0.04 eV lower with no O–O or metal–metal bond. A wider search can still find lower ones. A sputtered or ALD film isn't made so, and its structure may differ.", "known_errors": "In six cells of different compositions, r²SCAN's search for the proton went on with more starts at every O and about 70% more hops, which lowered the lowest site in one, by 0.06 eV. An anneal by a learned potential, of 32 ps at up to 900 K, then led to a deeper site in two, by 0.12 and 0.18 eV (9 and 15% of the long-range barrier), or in all six, by up to 0.5, if changes that span the cell count. None of those cells was of lowered density. Some of a site's depth in a hybrid may be a gain of the film's that r²SCAN lacks. The remaining tests were of defects at single sites in such films. Forms in five compositions were relaxed again in cells eight times as large, in r²SCAN at the lower cutoff and with no new search. Some bare vacancies then gave their electrons to the band, and fell by 0.4 to 1.5 eV (30% of r²SCAN's gap or more), so the small cell can hold forms that a film wouldn't. They were all three neutral ones whose filled level lay within 0.3 eV of the conduction edge, three of 13 from there to 0.7, and seven of nine at +1 within 0.6, but none of 13 deeper forms. With electrons kept at the defect, 39 levels moved by 0.05 eV (root mean square; 4% of that gap), and 81 formation energies by 0.06, but 20 others, in which more than five atoms move over 0.5 Å, by 0.18 (15%). At the same structures, 16 r²SCAN levels differed in VASP by 0.04 eV, and 40 formation energies by 0.07 (root mean squares; 3 and 5% of the gap). From each method's conduction edge, 29 levels lay on average 0.57 eV higher in r²SCAN than in the RPA with G₀W₀'s edge, and 0.40 higher in HSE06 (19 and 14% of G₀W₀'s gap). DD-PBE0's and HISS's differed from the RPA's by 2 and 5% of it (root mean squares), though their gaps are 17% wider. Those tests were made before the hydroxyl was searched at −1. With about twice the starts its energy stayed within 0.05 eV at 17 of 24 sites, fell at six, by up to 0.3 eV (about 25% of r²SCAN's gap), and rose at one, by 0.4. A site then also starts from the whole cell's other minima, which lowered about one in eight, by a median of 0.3 eV and up to 1.2. Others may be missed by as much. In cells eight times as large, 20 forms with two electrons trapped beside one H were relaxed again too. Five of the nine whose filled level lay over r²SCAN's conduction edge or within 0.3 eV of it gave them to the band, but none of 11 deeper ones. With their electrons kept, their levels moved by 0.05 eV (root mean square; 3% of r²SCAN's gap). With the hydroxyl, 13 r²SCAN levels differed in VASP by 0.02 eV (2% of the gap), and 11 lay on average 0.57 eV over the RPA's, HSE06's 0.36 over, DD-PBE0's 0.04 under and HISS's 0.06 over (19, 12, 1 and 2% of G₀W₀'s gap). The correction for images puts its whole charge at the H, which by a model of two point charges lowers its level by about 0.02 eV.", "lab_check": "We found no measured thermodynamic level or formation energy of this defect in an amorphous film, so those and their trends with composition are unchecked. r²SCAN and HSE06 make H a shallow donor in crystalline ZnO, In₂O₃ and β-Ga₂O₃, as H or muonium is observed to be, while DD-PBE0 and HISS put its (+1/−1) level 0.3 eV under β-Ga₂O₃'s conduction edge. In dense amorphous InGaZnO₄ each method makes the lowest H⁺ stabler than the lowest H⁻ up to the conduction edge, in all eight cells, and in HSE06 no neutral atom was stable at any of 58 sites, as measured carriers and muons imply. A hydroxyl beside two trapped electrons, which was searched after that check, is stabler than the cell's lowest H⁺ at the edge in one of them in DD-PBE0 and HISS, and in none in r²SCAN or HSE06. With no bar set, H⁻'s filled level there (at the 50 or so sites where it stood out from the valence band) was on average 27% shallower in HSE06 than a measured state that grows with H but may be OH's, and 3 to 6% deeper in HISS and DD-PBE0. Five of hydrogen's harmonic wavenumbers in crystalline ZnO and In₂O₃ were 5.3% from measured ones in r²SCAN (root mean square, with the stretches' anharmonicity taken out), which just misses our bar of 5%. HSE06's gap of amorphous InGaZnO₄ is 21% under measured ones, and DD-PBE0's and HISS's are 8 to 9% over.", "cell": {"name": "cell 2", "atoms": "In24 Ga24 Zn24 O96", "side_Å": 13.11, "film's_density_g/cm³": 5.24, "defects_per_cm³": "4e+20"}, "table_in_r²SCAN": {"columns": "the O and its metals; and at its lowest minimum, H's distances to that O and to the next in Å, the furthest move of an atom of the film in Å, and the energy. Energies are in eV, over the table's lowest.", "rows": ["72 In2GaZn 0.971 2.47 0.4 1.14", "73 In2Zn 0.977 1.82 0.7 0.31", "74 Ga2Zn 0.974 2.24 0.3 1.07", "75 InGa2Zn 0.984 1.86 0.6 0.87", "76 In2Zn 0.969 2.79 0.3 0.23", "77 In2Zn2 0.973 2.37 0.5 1.59", "78 In2Zn 0.991 1.72 0.5 0.50", "79 InGaZn2 0.992 1.77 0.4 0.99", "80 In3Zn 0.972 2.24 0.4 0.48", "81 In2Zn2 0.998 1.64 1.0 0.66", "82 InGa2Zn 0.971 2.29 0.7 1.42", "83 In2Ga2 1.000 1.69 0.5 1.90", "84 InGaZn 0.964 2.44 1.1 0.26", "85 In2Zn2 1.011 1.61 0.5 0.60", "86 Ga2Zn 1.021 1.50 1.4 0.43", "87 In2Zn 0.984 1.83 1.0 0.12", "88 Ga2Zn 0.994 1.71 1.3 0.69", "89 InGaZn2 1.005 1.66 0.7 0.42", "90 In2GaZn 1.014 1.64 0.6 0.78", "91 In2Zn2 0.992 1.72 1.1 0.18", "92 InZn3 0.969 2.61 0.8 0.73", "93 Ga3 0.975 2.19 0.3 1.00", "94 Ga2Zn 0.969 2.60 0.5 0.49", "95 In2Ga 1.018 1.56 0.6 0.52", "96 InGaZn2 1.006 1.74 1.0 0.75", "97 Ga2Zn 0.987 1.97 0.4 0.80", "98 InGaZn 0.972 2.72 0.8 0.88", "99 In2Ga 0.975 2.65 1.1 0.78", "100 GaZn2 0.987 1.88 1.1 0.63", "101 InGa2Zn 1.004 1.78 1.2 1.10", "102 Ga2Zn 1.045 1.54 1.1 0.49", "103 In2Zn2 0.990 1.85 1.1 0.34", "104 In3Zn 0.987 1.69 0.7 0.69", "105 Ga2Zn 0.967 2.37 1.3 0.77", "106 InGa2 1.015 1.73 0.6 1.05", "107 In4 0.983 1.92 0.6 1.01", "108 In2Ga 1.007 1.81 0.6 0.72", "109 Ga3 1.027 1.61 0.6 1.16", "110 In3Ga 0.998 1.79 0.3 0.87", "111 InZn2 0.980 2.05 0.3 0.13", "112 In2Zn2 0.978 1.91 0.9 0.62", "113 In2GaZn 0.979 2.08 1.1 0.82", "114 In2Zn 0.965 2.54 0.9 0.54", "115 Ga2Zn 0.978 2.18 0.7 0.64", "116 InGaZn 1.057 1.50 0.8 0.86", "117 In2Zn2 0.986 1.94 0.9 1.10", "118 InGaZn 0.968 2.01 0.7 0.72", "119 Ga2Zn 0.971 2.47 0.3 0.68", "120 In2Zn2 0.976 2.10 0.8 0.74", "121 InGaZn 0.980 1.92 0.9 0.29", "122 Ga2Zn 1.008 1.72 0.4 0.87", "123 In3 0.965 2.61 0.9 0.21", "124 InGaZn 0.967 2.85 0.2 0.49", "125 In3Zn 0.972 2.15 1.1 0.52", "126 InGaZn 0.974 2.15 0.3 1.00", "127 In4 1.025 1.51 0.7 0.70", "128 In2Zn2 0.986 2.09 1.8 0.56", "129 Ga2Zn 0.969 2.16 0.3 0.27", "130 In2Ga 0.967 2.39 1.2 0.55", "131 In2GaZn 0.981 1.91 0.4 1.33", "132 Ga2Zn 0.986 1.62 1.0 0.37", "133 Ga2Zn 1.013 1.64 1.1 0.51", "134 InGaZn 0.982 1.68 0.8 0.08", "135 Ga2Zn2 0.992 1.83 0.8 0.82", "136 In4 1.023 1.51 0.7 0.65", "137 InGa2 1.008 1.68 0.6 0.71", "138 In2Ga 0.980 1.88 0.7 0.52", "139 InGaZn 0.967 2.18 1.0 0.61", "140 In2GaZn 0.971 2.24 1.4 0.72", "141 InGaZn2 0.996 1.62 0.7 0.00", "142 InZn3 0.989 1.93 0.7 0.85", "143 InGaZn2 0.998 1.74 0.8 0.58", "144 In2Zn 0.967 2.71 1.0 0.13", "145 In2Ga 1.031 1.52 0.8 0.65", "146 In4 0.979 2.03 0.7 0.64", "147 In2Ga 0.978 2.37 0.2 1.32", "148 InGaZn 1.044 1.48 0.5 0.45", "149 InGa2 0.974 2.37 0.5 1.12", "150 InGa2 0.999 1.77 0.4 0.58", "151 In2GaZn 0.996 1.64 0.5 0.92", "152 Ga2Zn 0.986 1.96 0.4 0.21", "153 Ga2Zn 1.004 1.70 0.5 0.78", "154 InGaZn 1.015 1.53 0.4 0.68", "155 GaZn2 1.002 1.73 0.8 0.73", "156 GaZn2 0.969 2.49 1.3 0.68", "157 In2GaZn 0.994 1.75 0.8 0.73", "158 GaZn2 0.971 2.39 0.3 0.84", "159 InGa2 1.010 1.58 1.0 0.81", "160 Ga2Zn 0.995 1.71 0.8 0.29", "161 InGaZn2 0.983 1.83 0.6 1.35", "162 Ga2Zn 0.971 2.85 0.3 1.46", "163 In2Zn 0.972 2.33 0.4 0.58", "164 In2Zn2 0.986 1.73 0.7 0.64", "165 InGa2Zn 0.979 2.11 0.4 0.49", "166 InGaZn2 0.980 1.85 1.1 0.81", "167 InGaZn2 1.017 1.61 1.2 1.08"], "mean_eV": 0.7, "standard_deviation_eV": 0.34, "mean_by_metals_eV": {"In2Zn": "0.34 at 7 sites", "In3Zn": "0.56 at 3 sites", "InGaZn": "0.58 at 11 sites", "Ga2Zn": "0.64 at 17 sites", "In2Zn2": "0.70 at 10 sites", "In2Ga": "0.72 at 7 sites", "GaZn2": "0.72 at 4 sites", "InGaZn2": "0.75 at 8 sites", "In4": "0.75 at 4 sites", "InGa2": "0.85 at 5 sites", "In2GaZn": "0.92 at 7 sites", "InGa2Zn": "0.97 at 4 sites"}}, "cell's_gap_eV": {"r²SCAN": 1.27, "HSE06": 2.42, "DD-PBE0": 3.67, "HISS": 3.29, "HSE06, relaxed": 2.49}, "lowest_at_charge_+1": [{"site": "O 141 (InGaZn2)", "its_metals_in_the_perfect_film_(and_how_many_O_each_has)": "Ga at 1.86 Å (4 O), In at 2.14 Å (6 O), Zn at 2.18 Å (5 O), Zn at 2.22 Å (4 O)", "hydrogen_is": "a hydroxyl", "hydrogen": [{"nearest_O_Å": 0.996, "next_O_Å": 1.62, "between_those_O_Å": 2.56, "nearest_O's_metals": "Ga at 1.92 Å (5 O), In at 2.24 Å (6 O), Zn at 2.35 Å (5 O)", "Bader_charge_e": 0.62}], "H's_wavenumbers_cm⁻¹": [3074, 1197, 928], "film's_change": {"furthest_move": "Zn by 0.68 Å", "move_over_0.5_Å": "1 Zn", "bonds_broken": "1 Zn–O", "bonds_made": "1 Zn–O"}, "atoms_within_3.5_Å_xyz": "H 0.00 0.00 0.00; O -0.48 0.51 0.71; O 0.62 -0.26 -1.47; Ga 0.84 1.80 1.24; Zn -1.22 -1.03 -1.73; O -1.75 -1.95 -0.06; Ga 0.88 1.55 -1.97; In -1.95 1.89 -0.27; Zn -2.27 -0.82 1.46; O 1.67 2.29 -0.37; O 2.29 0.49 1.67; Ga 2.14 -1.36 1.63; O 0.66 -2.30 2.00; In 1.91 -1.98 -1.71; O -2.52 0.44 -2.01; O -0.70 2.63 -1.81; O -0.90 3.01 1.27", "formation_energy_eV": {"r²SCAN": -0.97, "HSE06": -0.76, "DD-PBE0": -0.25, "HISS": -0.4, "HSE06, relaxed": -0.7}}, {"site": "O 134 (InGaZn)", "its_metals_in_the_perfect_film_(and_how_many_O_each_has)": "Ga at 1.96 Å (5 O), Zn at 2.00 Å (4 O), In at 2.03 Å (5 O)", "hydrogen_is": "a hydroxyl", "hydrogen": [{"nearest_O_Å": 0.981, "next_O_Å": 1.68, "between_those_O_Å": 2.66, "nearest_O's_metals": "Ga at 2.02 Å (5 O), In at 2.06 Å (5 O)", "Bader_charge_e": 0.62}], "H's_wavenumbers_cm⁻¹": [3333, 1106, 785], "film's_change": {"furthest_move": "Zn by 0.85 Å", "move_over_0.5_Å": "1 Zn", "bonds_broken": "2 Zn–O", "bonds_made": "2 Zn–O"}, "atoms_within_3.5_Å_xyz": "H 0.00 0.00 0.00; O 0.92 0.23 -0.24; O -1.63 -0.09 0.40; Ga -2.01 -0.38 -1.38; Ga 1.85 1.43 1.10; Zn -1.51 1.64 1.35; In 1.24 1.18 -2.04; O -0.37 -2.57 0.91; O -0.76 0.07 -2.72; O 0.28 2.03 2.03; Ga -1.98 -1.69 1.33; O 2.31 -0.18 1.92; In 1.34 -1.94 1.97; O 2.32 2.35 -0.51; O -1.89 2.81 -0.14; O -2.14 -2.22 -1.61", "formation_energy_eV": {"r²SCAN": -0.89, "HSE06": -0.71, "DD-PBE0": -0.2, "HISS": -0.34, "HSE06, relaxed": -0.66}}, {"site": "O 134 (InGaZn)", "its_metals_in_the_perfect_film_(and_how_many_O_each_has)": "Ga at 1.96 Å (5 O), Zn at 2.00 Å (4 O), In at 2.03 Å (5 O)", "hydrogen_is": "a hydroxyl", "hydrogen": [{"nearest_O_Å": 0.969, "next_O_Å": 2.25, "between_those_O_Å": 3.19, "nearest_O's_metals": "In at 2.09 Å (5 O), Ga at 2.12 Å (5 O), Zn at 2.25 Å (4 O)", "Bader_charge_e": 0.59}], "H's_wavenumbers_cm⁻¹": [3655, 921, 678], "film's_change": {"furthest_move": "Zn by 0.26 Å"}, "atoms_within_3.5_Å_xyz": "H 0.00 0.00 0.00; O 0.18 0.94 -0.13; O -0.73 -1.95 0.86; O -2.39 0.31 0.44; Zn -1.50 1.90 1.03; O 1.93 0.22 1.82; In 0.82 1.62 -2.00; Ga 1.52 1.92 1.19; In 0.96 -1.53 2.10; Ga -2.47 0.04 -1.35; O -1.18 0.49 -2.66; Ga -2.44 -1.28 1.37; O -0.05 2.48 2.12; O 1.96 2.73 -0.46; O 0.06 -2.26 -2.58; In -0.98 -3.20 -0.99", "formation_energy_eV": {"r²SCAN": -0.83, "HSE06": -0.68, "DD-PBE0": -0.22, "HISS": -0.46, "HSE06, relaxed": -0.63}}], "lowest_H⁻_at_charge_−1,_from_155_starts": [{"hydrogen_is": "H on metal", "hydrogen": [{"nearest_O_Å": 2.623, "its_metals": "Zn at 1.73 Å (4 O), Ga at 1.83 Å (4 O)", "Bader_charge_e": -0.48}], "H's_wavenumbers_cm⁻¹": [1406, 753, 658], "film's_change": {"furthest_move": "Zn by 0.74 Å", "move_over_0.5_Å": "1 Zn", "bonds_broken": "1 Zn–O"}, "atoms_within_3.5_Å_xyz": "H 0.00 0.00 0.00; Zn 1.08 1.07 0.83; Ga -0.73 -1.03 -1.32; O 0.66 -0.44 -2.50; O -2.37 -0.16 -1.16; O -0.69 -2.61 -0.31; O 1.07 0.19 2.74; O 1.72 2.30 -0.84; O 3.03 0.52 0.66; O 0.20 2.76 1.60; Zn 1.90 1.10 -2.38; O 2.31 -2.11 -0.84; Zn -2.23 1.57 -2.04; Zn 1.09 -3.26 0.20", "formation_energy_eV": {"r²SCAN": 0.81, "HSE06": 0.68, "DD-PBE0": 0.18, "HISS": 0.34, "HSE06, relaxed": 0.62}}, {"hydrogen_is": "H on metal", "hydrogen": [{"nearest_O_Å": 2.55, "its_metals": "In at 1.78 Å (4 O)", "Bader_charge_e": -0.41}], "H's_wavenumbers_cm⁻¹": [1633, 545, 479], "film's_change": {"furthest_move": "O by 0.57 Å", "move_over_0.5_Å": "1 O and 1 In", "bonds_broken": "1 Zn–O", "bonds_made": "1 Zn–O"}, "atoms_within_3.5_Å_xyz": "H 0.00 0.00 0.00; In -0.05 -1.55 0.86; O 1.69 1.18 -1.50; Zn 0.33 0.39 -2.65; Zn 0.53 0.83 2.60; O -1.32 -2.57 -0.46; O -1.26 1.57 2.12; Ga 1.62 2.43 -0.22; O -1.83 2.14 -0.89; O 1.19 -1.08 2.52; O 1.81 1.94 1.57; O -1.97 -1.35 2.03; Ga -1.39 2.83 0.78; O 1.50 -2.97 0.20; O -0.76 -1.17 -3.03; Zn -2.98 -1.74 0.22", "formation_energy_eV": {"r²SCAN": 1.02, "HSE06": 0.91, "DD-PBE0": 0.42, "HISS": 0.68, "HSE06, relaxed": 0.87}}], "level_(+1/−1)_with_H⁻_alone_at_−1,_from_the_conduction_edge_eV": {"r²SCAN": 0.89, "HSE06": 0.72, "DD-PBE0": 0.22, "HISS": 0.4, "HSE06, relaxed": 0.66}, "methods_agree_on_its_sign": true, "lowest_hydroxyls_beside_two_trapped_electrons_at_charge_−1,_from_379_starts": [{"hydrogen_is": "a hydroxyl", "hydrogen": [{"nearest_O_Å": 0.975, "next_O_Å": 2.52, "between_those_O_Å": 2.92, "nearest_O's_metals": "Zn at 2.03 Å (5 O), In at 2.18 Å (5 O)", "Bader_charge_e": 0.54}], "trapped_electrons": {"of_the_highest_filled_level": "In with 3 O has 33% (and gains 0.90 e)"}, "H's_wavenumbers_cm⁻¹": [3497, 903, 634], "film's_change": {"furthest_move": "O by 1.09 Å", "move_over_0.5_Å": "1 O", "bonds_broken": "1 In–O and 1 Zn–O", "bonds_made": "1 Zn–O"}, "atoms_within_3.5_Å_xyz": "H 0.00 0.00 0.00; O -0.26 0.76 -0.55; In 1.04 -2.23 -0.27; Zn -0.79 0.10 -2.39; O 2.21 0.69 1.01; In 1.48 2.07 -0.40; O -0.88 -1.93 -2.52", "formation_energy_eV": {"r²SCAN": 0.26, "HSE06": 0.07, "DD-PBE0": -0.39, "HISS": -0.13, "HSE06, relaxed": 0.0}, "notes": ["Here, in r²SCAN and HSE06, the highest filled level lies over the conduction edge or within 0.3 eV of it, so in a larger cell the band may take its electrons."]}, {"hydrogen_is": "a hydroxyl", "hydrogen": [{"nearest_O_Å": 0.976, "next_O_Å": 2.09, "between_those_O_Å": 2.93, "nearest_O's_metals": "In at 2.17 Å (6 O), In at 2.27 Å (5 O), Zn at 2.39 Å (5 O)", "Bader_charge_e": 0.58}], "trapped_electrons": {"of_the_highest_filled_level": "In with 2 O has 29% (and gains 1.05 e)"}, "H's_wavenumbers_cm⁻¹": [3561, 1054, 581], "film's_change": {"furthest_move": "In by 1.92 Å", "move_over_0.5_Å": "2 In, 1 Zn and 2 O", "bonds_broken": "4 In–O and 1 Zn–O", "bonds_made": "1 In–O and 2 Zn–O"}, "atoms_within_3.5_Å_xyz": "H 0.00 0.00 0.00; O -0.34 -0.91 -0.01; O 0.63 1.55 1.25; In -2.20 -0.55 1.06; In 1.63 -1.97 0.33; O 2.20 -0.86 -1.39; O -2.37 1.55 0.67; Ga -0.91 2.60 1.11; In 2.49 1.27 -1.09; Zn -1.71 -1.74 -1.79; O 1.88 -1.11 2.16; O -1.22 2.17 -1.99; O -0.62 -0.54 -3.13; O -1.27 -0.31 2.97; Zn -2.74 1.20 -1.30; O -3.07 -0.73 -0.94; In 0.80 0.33 3.22", "formation_energy_eV": {"r²SCAN": 0.41, "HSE06": 0.05, "DD-PBE0": -0.46, "HISS": -0.31, "HSE06, relaxed": 0.02}}, {"hydrogen_is": "a hydroxyl", "hydrogen": [{"nearest_O_Å": 0.964, "next_O_Å": 2.12, "between_those_O_Å": 2.58, "nearest_O's_metals": "Ga at 2.04 Å (5 O), In at 2.09 Å (5 O), Zn at 2.22 Å (4 O)", "Bader_charge_e": 0.57}], "trapped_electrons": {"of_the_highest_filled_level": "In with 2 O has 31% (and gains 1.03 e), In with 4 O has 5% (and gains 0.17 e)", "closest_of_those_metals": "In–In at 2.98 Å, against 3.91 in the perfect film"}, "H's_wavenumbers_cm⁻¹": [3717, 899, 501], "film's_change": {"furthest_move": "In by 1.69 Å", "move_over_0.5_Å": "2 In, 1 Zn and 3 O", "bonds_broken": "3 In–O and 1 Zn–O", "bonds_made": "2 In–O and 1 Zn–O"}, "atoms_within_3.5_Å_xyz": "H 0.00 0.00 0.00; O 0.27 0.92 -0.12; O -2.08 -0.03 0.38; Zn -1.48 1.75 0.96; Ga 1.55 1.82 1.19; In 0.86 1.52 -2.03; O 1.94 0.13 1.87; Ga -2.36 -0.14 -1.45; In 1.02 -1.69 2.00; O -1.03 0.47 -2.60; In 0.64 -2.86 -0.71; O -0.95 -2.57 1.58; O -0.03 2.37 2.11; Ga -2.48 -1.52 1.40; O 2.06 2.57 -0.48", "formation_energy_eV": {"r²SCAN": 0.44, "HSE06": 0.07, "DD-PBE0": -0.47, "HISS": -0.37, "HSE06, relaxed": 0.03}, "notes": ["The film doesn't go back once this form is undone, but in r²SCAN stays 0.81 eV over where it began, which could hide a gain of its own."]}], "that_level_with_the_lower_of_H⁻_and_a_hydroxyl_beside_two_trapped_electrons_eV": {"r²SCAN": 0.61, "HSE06": 0.4, "DD-PBE0": -0.11, "HISS": 0.05, "HSE06, relaxed": 0.35}, "methods_agree_on_that_one's_sign": false, "note_on_it": "In r²SCAN it rests on a shallow trap, whose electrons the band may take in a larger cell.", "notes": ["The defect was undone at 95 minima of charge +1, and the film gained under 0.05 eV at each."], "run_times": ["rough r²SCAN relaxations of a search, in our DFT code, 174 runs (168 to 169 atoms): 104 to 4,120 s each on 4 vCPUs (AMD EPYC, Intel Xeon).", "r²SCAN single points at the search's sites, with the search for lower states, in our DFT code, 4 runs (169 atoms): 101 to 116 s each on one H200.", "r²SCAN single points at the search's sites, with the search for lower states, in our DFT code (169 atoms): 10 s on one H100.", "r²SCAN relaxation and single point, in our DFT code, 11 runs (169 atoms): 12 to 24 s each on one H200.", "single points in HSE06, DD-PBE0, HISS, with the search for lower states, in our DFT code, 24 runs (168 to 169 atoms): 38 to 73 s each on one H200.", "HSE06 relaxation and single point, in our DFT code, 12 runs (168 to 169 atoms): 21 to 36 s each on one H200.", "r²SCAN relaxation and single point, in our DFT code, 7 runs (168 to 169 atoms): 170 to 588 s each on 8 vCPUs (AMD EPYC, Intel Xeon).", "rough r²SCAN relaxations of a search, in our DFT code (168 atoms): 63 s on 8 vCPUs (AMD EPYC).", "single points in r²SCAN, HSE06, DD-PBE0, HISS, with the search for lower states, in our DFT code (168 atoms): 124 s on one H200.", "single points in HSE06, with the search for lower states, in our DFT code (168 atoms): 39 s on one H200.", "the whole cell's rough r²SCAN force constants, by finite differences, in our DFT code, 21 runs (169 atoms): 123 to 193 s each on one H200.", "r²SCAN saddle search and single point, in our DFT code, 12 runs (169 atoms): 13 to 26 s each on one H200.", "HSE06 saddle search and single point, in our DFT code, 12 runs (169 atoms): 28 to 58 s each on one H200.", "the molecule H₂ in each method, in our DFT code (2 atoms): 47 s on one H200.", "r²SCAN saddle search and single point, in our DFT code, 6 runs (169 atoms): 247 to 511 s each on 8 vCPUs (AMD EPYC, Intel Xeon).", "single points in HSE06, DD-PBE0, HISS, with the search for lower states, in our DFT code, 11 runs (169 atoms): 46 to 68 s each on one H100.", "HSE06 saddle search and single point, in our DFT code, 5 runs (169 atoms): 34 to 44 s each on one H100.", "the whole cell's rough r²SCAN force constants, by finite differences, in our DFT code, 6 runs (169 atoms): 151 to 173 s each on one H100.", "HSE06 relaxation and single point, in our DFT code, 5 runs (169 atoms): 25 to 39 s each on one H100.", "r²SCAN force constants by finite differences, in our DFT code, 11 runs (169 atoms): 11 to 24 s each on one H200.", "r²SCAN force constants by finite differences, in our DFT code, 3 runs (169 atoms): 338 to 989 s each on 8 vCPUs (AMD EPYC, Intel Xeon)."]}